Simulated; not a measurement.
{"formula": "Li2ScInCl6", "space_group": "R-3", "property": "Bader charges", "method": {"name": "r²SCAN+rVV10, with Bader's analysis of the density", "program": "our DFT code", "known_error": "In our tests on over 100 crystals, our DFT code's and VASP's mean charges of an element differed by 0.01 e in the median, and by about 0.3 e at most, in perchlorates, where our DFT code's match a calculation with all the electrons."}, "notes": ["A Bader charge is not an oxidation state: in a salt it's usually smaller, and in an alloy it also counts how the atoms share the space.", "Our own script averages the atoms' charges, and gives any maximum of the density on a bond between two like atoms of a non-metal or metalloid to those atoms.", "The remaining notes are on the crystal's structure and ground state.", "The gap of a halide in r²SCAN+rVV10 is typically 25 to 35% too narrow, by our tests."], "structure": {"cell": {"a": 6.329, "c": 22.279}, "sites": [["Li", "6c", 0, 0, 0.3295], ["Sc", "3a", 0, 0, 0], ["In", "3b", 0, 0, 0.5], ["Cl", "18f", -0.0017, 0.3243, 0.0628]], "relaxed_in": "r²SCAN+rVV10", "starting_structure": "a calculated one from the Alexandria database"}, "values": {"mean_charges_e": {"Li": 0.91, "Sc": 2.02, "In": 0.85, "Cl": -0.78}, "mean_basin_volumes_Å3": {"Li": 3.6, "Sc": 9.5, "In": 32.5, "Cl": 31.2}}, "ground_state": {"method": "r²SCAN+rVV10", "program": "our DFT code", "energy_above_hull_meV_per_atom": 24, "magnetic_order": "none"}, "notes_on_the_results": {"notes": ["The basins leave out 8% of the cell, where the density is under 0.001 electrons per bohr³."]}, "run_times": {"this_property": ["Our DFT code, r²SCAN+rVV10 single point with Bader charges (10 atoms, 196 k-points): 17 s on 4 vCPUs (AMD EPYC)."]}}